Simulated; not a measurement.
{"formula": "PtIn6Ge2", "space_group": "P-62m", "property": "relaxed structure and formation energy", "method": {"name": "r²SCAN", "program": "dft", "known_error": "On alloys and other crystals with few anions or none in our tests, it missed measured formation enthalpies by 0.05 eV per atom and volumes by 1.5% on average. Its competing phases and elements may have used any of our builds. Put on one zero, their energies agreed within 0.13 meV per atom in nine of ten, but about one magnetic run in fifty ended in another state."}, "notes": ["A learned potential took the relaxation's first steps, and DFT finished it. No distortion of lower symmetry was looked for, except any that an order of spins or orbitals brings, so the crystal may be unstable against one.", "The values with spin–orbit coupling rest on a further run, with no atom moved. All the others leave it out.", "The hull is built from a list of measured and predicted phases of these elements, in the same method. Most of those were relaxed by a learned potential and then loosely by DFT, which in a few left the potential's cell as it was.", "In our tests the cohesive energies of 22 transition metals missed by 0.4 eV per atom on average, and a compound carries its elements' errors in proportion.", "The states at the Fermi level are averaged over about 0.1 eV.", "A label such as In1 counts that element's sites, in the structure's order.", "The formation energy is relative to fcc Pt, tetragonal In and diamond Ge.", "Our list of phases has no other structure of this formula, so none was compared."], "values": {"formation_energy_eV_per_atom": -0.1, "energy_above_hull_meV_per_atom": 107, "cohesive_energy_eV_per_atom": 3.19, "band_gap_eV": 0.0, "states_at_fermi_level_per_eV_per_atom": 0.4, "unenhanced_sommerfeld_coefficient_mJ_per_K2_per_mol_of_atoms": 0.95, "density_g_per_cm3": 8.4, "volume_Å3_per_atom": 22.6, "magnetic_order": "none", "formation_energy_with_spin_orbit_eV_per_atom": -0.095, "band_gap_with_spin_orbit_eV": 0.0, "states_at_fermi_level_with_spin_orbit_per_eV_per_atom": 0.4, "dimensions_of_bonding": 3, "is_polar": false, "nearest_neighbours_Å": {"In–Ge": 2.82, "Pt–In": 2.84}, "neighbours": {"Pt": "9 In (6 at 2.84 and 3 at 2.87 Å) [tricapped trigonal prism]", "In1": "1 Pt at 2.87 Å, 4 Ge at 3.13 Å and 6 In (4 at 3.30 and 2 at 3.42 Å)", "In2": "2 Ge at 2.82 Å, 2 Pt at 2.84 Å and 8 In (2 at 3.27, 4 at 3.30 and 2 at 3.42 Å) [distorted cuboctahedron]", "Ge": "9 In (3 at 2.82 and 6 at 3.13 Å)"}, "lowest_mixture_of_other_formulas": [{"formula": "PtIn4", "space_group": "R-3m", "share_of_atoms": 0.556, "formation_energy_eV_per_atom": -0.373, "structure_is_from": "our own calculations"}, {"formula": "Ge", "share_of_atoms": 0.222}, {"formula": "In", "share_of_atoms": 0.222}], "energy_above_that_mixture_meV_per_atom": 107}, "structure": {"cell": {"a": 7.44, "c": 4.243}, "sites": [["Pt", "1a", 0, 0, 0], ["In", "3f", 0.3864, 0, 0], ["In", "3g", 0.7463, 0, 0.5], ["Ge", "2d", "1/3", "2/3", 0.5]], "relaxed_in": "r²SCAN", "before_relaxation": {"source": "a calculated one from the Alexandria database", "space_group": "P-62m", "cell": {"a": 7.492, "c": 4.322}, "sites": [["Pt", "1a", 0, 0, 0], ["In", "3f", 0.3884, 0, 0], ["In", "3g", 0.7478, 0, 0.5], ["Ge", "2d", "1/3", "2/3", 0.5]]}}, "notes_on_the_results": {"notes": ["No lower state came from starting with parallel or opposed spins."]}, "run_times": {"relaxation_and_ground_state": ["The learned potential PET-MAD, first guess at the structure, which DFT may not use (9 atoms): 13 s on 4 vCPUs (AMD EPYC).", "r²SCAN single point, 8 runs (9 atoms): from 11 s (250 k-points, light settings) to 28 s (588 k-points) on 4 vCPUs (Intel Xeon), summing to 2.3 min.", "r²SCAN single point, 3 runs (18 atoms, spin-polarised, light settings): from 15 s (5×5×5 k-mesh) to 50 s (162 k-points) on 16 vCPUs (Intel Xeon), summing to 89 s.", "r²SCAN relaxation (9 atoms, 225 k-points, 4 steps): 20 s on 4 vCPUs (Intel Xeon).", "r²SCAN single point with band energies (9 atoms, 243 k-points, bands at 120 k-points): 22 s on 16 vCPUs (Intel Xeon).", "r²SCAN single point with density of states (9 atoms, 112 k-points, 896-point k-mesh for the density of states): 21 s on 4 vCPUs (Intel Xeon).", "r²SCAN+SOC single point with density of states (9 atoms, 112 k-points, 896-point k-mesh for the density of states): 47 s on 16 vCPUs (Intel Xeon).", "Together these used 55 vCPU-minutes."]}}